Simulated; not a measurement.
{"property": "binding of a point defect to a dislocation", "host": "GaAs", "host_structure": "zinc-blende", "dislocation": "Frank partial of vacancy type", "burgers_vector": "1/3⟨111⟩, 3.27 Å long", "line": "⟨110⟩", "fault_plane": "{111}", "core": "Ga core", "form": "a bonding that the learned potential proposed, split or spread over 8 Å", "defect": "Sn in place of Ga", "series": ["Substitutes for Ga, and its vacancy, at the Frank partial of vacancy type (Ga core) in GaAs, by defect", "Sn in place of Ga at the dislocations of GaAs, by dislocation"], "definition": "The defect's energy in the perfect crystal less that at its best place found at the core, each over the same cell without it, so that a positive value means attraction. The defect is defined by the atoms added and removed, and may take any shape. The main value has the Fermi level at the middle of each method's own gap, and on each side the charge that HSE06 makes stable there, among those found. The cores' own bands keep their filling.", "cell": "A periodic cell of 616 atoms, 16.0 Å long along the line, has two straight dislocations of opposite sign, joined by a ribbon of intrinsic stacking fault. Each lies 18 Å from the nearest other, and the cell was strained to cancel its mean stress, except along the line. The two cores are chemically unlike, and can carry opposite charges, which shifts each one's electrostatic potential. One dislocation takes the defect.", "method": "Plane-wave PAW DFT in our DFT code, at 0 K, with no vibrations or spin–orbit coupling. Every run has a cutoff of 330 eV (the middle of its fade, and below the program's default for many elements), with our DFT code's larger frozen core for As, and Gaussian smearing of 0.01 eV. r²SCAN relaxed the structures, at its own lattice. The values in HSE06 and a dielectric-dependent r²SCAN hybrid (8.6% exact exchange, which is 1/ε∞ in r²SCAN) are single points on those. Each supercell's energy follows our DFT code's search for lower electronic states, magnetic ones included. The reference is a perfect supercell of 576 atoms with the same length along the line. Forces are under 0.02 eV/Å, at the k-point (¼, ¼, ¼). Charged cells have Kumagai and Oba's correction, with r²SCAN's static permittivity (a mean of 13.7), and the two cells are aligned by the potential at the atoms farthest from the cores. A charge counts only where our own test finds its carriers bound to the defect, and not spread through the cell or along a core. A carrier that only a hybrid's own relaxation would trap is missed.", "search": "At the core the learned potential PET-MAD made 62 relaxations, from unlike sites and from random leaps. At each charge of the main search another learned potential relaxed 42 starts. DFT relaxed 30 structures: the lowest of those and some sites picked for their strain or bonding, and at other charges its own lowest and some with a bond opened. The perfect crystal was searched likewise, with 6 in DFT.", "known_errors": "This kind of calculation missed its small check against measurements. In Si, r²SCAN binds neutral O 44% and neutral B 90% more strongly than measured, and neutral Au 53% more weakly, though measurements average over sites. A weaker check of sites, mostly against images of nitride alloys, passed with 9 of 10: in eight cases in GaN, AlN and diamond (four from one experiment) r²SCAN puts the solute on the observed side of the core, as its size alone would, and in GaN it picks the dislocation that gathers more Al, but not the one that gathers more Mg. Binding energies in other hosts, and the charge levels, are unchecked. In 15 repeats, a cell with 1.8 times the atoms changed r²SCAN's binding by 0.025 eV (3%) on average, and by up to 0.08 eV (20%) for a charged dopant in GaAs. In 5, a longer line changed it by 0.016 eV (1%) on average. In 29 random cases, two searches from different seeds, one twice as wide and neither with exchanges of atoms, gave main values within 0.05 eV in 25. For a vacancy and an interstitial in SiC they differed by 0.6 and 0.7 eV (19 and 66%). In 6 cases the energy at some charge differed by over 0.1 eV, so the other charges and the levels are less sure. On 67 bindings in 14 semiconductors, r²SCAN in VASP differed by 0.024 eV (2%) on average, and at most by 0.18 eV (43%), for Cu in InP. That leaves out five in which VASP ended in another spin state, and those in which it gave no value. In 58 tests of r²SCAN, PBEsol and RPBE on small cells, these settings gave forces within 0.5% of those at 600 eV with the default cores.", "doubts": ["A charged defect's binding here includes the electrostatic potential of a charged line, which depends on the distance to the other core, and in a real crystal on its screening."], "charge": {"at_the_core": 1, "in_the_perfect_crystal": 1}, "binding_energy_eV": {"r²SCAN": 0.4, "HSE06": 0.43, "dielectric-dependent r²SCAN hybrid": 0.41}, "agreement": "All find attraction. They span 0.03 eV, or 7% of their mean size.", "by_charge": {"+1": {"r²SCAN at the core": "3 As + 1 Ga at 2.57–2.67 Å, 0.0 μB", "r²SCAN in the perfect crystal": "4 As at 2.60 Å, 0.0 μB", "binding_eV": {"r²SCAN": 0.4, "HSE06": 0.43}}, "0": {"r²SCAN at the core": "3 As + 1 Ga at 2.58–2.81 Å, 1.0 μB", "r²SCAN in the perfect crystal": "leaves electrons in a band"}, "−1": {"r²SCAN at the core": "2 Ga + 2 As at 2.57–2.72 Å, 0.0 μB", "r²SCAN in the perfect crystal": "3 As + 3 Ga at 2.63–3.19 Å, 0.0 μB, and metastable, as freeing carriers to a band gains 1.26 eV"}, "−2": {"r²SCAN at the core": "2 Ga + 1 As at 2.54–2.61 Å, 1.0 μB, but not stable while the clean core is neutral, so the core itself may hold these carriers", "r²SCAN in the perfect crystal": "not calculated"}, "−3": {"r²SCAN at the core": "3 Ga + 1 As at 2.54–2.78 Å, 0.0 μB, but not stable while the clean core is neutral, so the core itself may hold these carriers", "r²SCAN in the perfect crystal": "not calculated"}}, "charge_levels": {"about": "Transitions between the charges that count, in eV above the perfect crystal's valence edge, so with no shallow, hydrogen-like ones. HSE06 has only the charges that r²SCAN makes stable in or near its gap, at the core or in the crystal. The core's are given only within the window in which the clean core stays neutral, as judged by the clean array's bands and by opening a bond to trap two carriers.", "r²SCAN": {"crystal's_gap": 0.96, "in_the_perfect_crystal": "none found", "window": [0.09, 0.85], "at_the_core": {"+1/−1": 0.66}, "binding_eV_with_the_Fermi_level_at_the_window's_ends": [0.4, 0.77]}, "HSE06": {"crystal's_gap": 1.36, "in_the_perfect_crystal": "none found", "window": [0.1, 1.22], "at_the_core": {"+1/−1": 0.91}, "binding_eV_with_the_Fermi_level_at_the_window's_ends": [0.43, 1.04]}}, "by_place": {"about": "r²SCAN's binding at each unlike place that it relaxed, with the charge +1 there and in the perfect crystal.", "columns": ["x from the core's middle (Å)", "y", "the clean site's volume (% over the crystal's)", "nearest atoms", "binding (eV)"], "rows": [[-0.1, 3.2, -2.9, "3 As + 1 Ga at 2.57–2.67 Å", 0.4], [0.8, -0.3, 9.4, "3 As + 1 Ga at 2.57–2.76 Å", 0.22], [0.8, -0.3, 9.4, "3 As + 1 Ga at 2.57–2.77 Å", 0.22], [3.2, 2.3, 6.3, "4 As at 2.62–2.68 Å", 0.18], [5.3, -1.5, 13.6, "4 As at 2.63–2.75 Å", 0.17], [5.3, -1.5, 12.8, "4 As at 2.62–2.74 Å", 0.16], [-3.5, 3.3, -5.7, "4 As at 2.55–2.59 Å", 0.03], [-6.7, 13.2, -0.2, "4 As at 2.59–2.60 Å", -0.03, "between the dislocations"]]}, "structures_in_r²SCAN": {"about": "Of the main states. Atoms are given in Å from the guest, with z along the line, and at the core y normal to {111}. The crystal's nearest neighbours are 2.45 Å apart. A Löwdin charge depends on its basis, and suits only a comparison of the two places.", "clean_core": {"period_ang": 8.02, "in_8.02_ang_of_line": {"rings_of_3_4_5_or_7_atoms": {"4": 2, "5": 7, "7": 6}, "atoms_without_their_four_usual_neighbours": {"As bonded to 5 Ga": 2, "Ga bonded to 3 As and 1 Ga": 6}}, "shortest_and_longest_bonds_ang": {"Ga–As": [2.38, 2.72], "Ga–Ga": [2.4, 2.47]}, "least_and_greatest_bond_angle_deg": [75, 157]}, "at_the_core": {"ang_from_the_core's_middle": 3.2, "side": "level with its middle", "clean_site's_Voronoi_volume_percent_over_the_crystal's": -2.9, "clean_site's_neighbours": {"As": 3, "Ga": 1}, "electron's_potential_energy_at_the_clean_site_over_the_far_atoms'_eV": 0.51, "nearest_atoms": "3 As + 1 Ga at 2.57–2.67 Å", "ang_off_its_site": 0.05, "host_atoms_that_moved_over_0.3_bonds": 0, "Lowdin_charge_e": 0.4, "moment_added_to_the_cell_muB": 0.0, "charge_correction_eV": 0.05, "atoms": ["Sn 0.00 0.00 0.00", "As 0.12 2.43 -0.81", "As -2.36 -0.69 -0.81", "As 2.03 -1.41 -0.82", "Ga -0.01 0.04 2.67", "Ga -0.98 3.29 1.21", "Ga -3.44 0.13 1.23", "Ga 3.35 -0.92 1.23", "Ga 0.89 -3.56 -0.84", "Ga 2.54 2.70 -0.81", "Ga -2.28 -3.09 -0.80", "As 0.12 2.37 3.19", "As 1.93 -1.32 3.22", "As -2.26 -0.66 3.21", "As -0.88 -3.75 1.20", "As 3.53 1.62 1.20", "As -3.29 2.55 1.19", "Ga -1.01 3.16 -2.87"]}, "in_the_perfect_crystal": {"nearest_atoms": "4 As at 2.60 Å", "ang_off_its_site": 0.0, "host_atoms_that_moved_over_0.3_bonds": 0, "Lowdin_charge_e": 0.5, "moment_added_to_the_cell_muB": 0.0, "charge_correction_eV": 0.05, "atoms": ["Sn 0.00 0.00 0.00", "As 1.23 -0.87 -2.12", "As 1.23 -0.87 2.12", "As -2.45 -0.87 0.00", "As 0.00 2.60 0.00", "Ga -0.02 0.02 -4.06", "Ga -0.02 0.02 4.06", "Ga -1.18 3.31 -2.05", "Ga -3.51 0.01 -2.05", "Ga -3.51 0.01 2.05", "Ga -1.18 3.31 2.05", "Ga 3.53 0.01 -2.01", "Ga 1.16 -3.34 2.01", "Ga 3.53 0.01 2.01", "Ga 1.16 -3.34 -2.01", "Ga -2.33 -3.34 0.00", "Ga 2.37 3.31 0.00"]}}, "run_times": ["r²SCAN relaxation of the host alone in the dipole's cell, with a search for lower electronic states, in our DFT code (616 atoms): 56 s on one H200.", "a search of a defect's sites and shapes, with the learned potential PET-MAD, 2 runs (576 to 616 atoms): 151 to 187 s each on 16 vCPUs (AMD EPYC, Intel Xeon).", "r²SCAN relaxation of the defect in the dipole's cell, with a search for lower electronic states, in our DFT code, 30 runs (616 atoms): 54 to 186 s each on one H100.", "relaxations with a learned potential, and not DFT, 8 runs (576 to 616 atoms): 4 to 8 s each on one shared H100.", "r²SCAN relaxation of the host after the guest has left, in the dipole's cell, with a search for lower electronic states, in our DFT code, 5 runs (616 atoms): 64 to 79 s each on one H100.", "HSE06 single point of the defect in the dipole's cell, with a search for lower electronic states, in our DFT code, 4 runs (616 atoms): 120 to 136 s each on one H100.", "HSE06 single point of the host alone in the dipole's cell, with a search for lower electronic states, in our DFT code (616 atoms): 108 s on one H200.", "r²SCAN relaxation of carriers that the clean core traps, in the dipole's cell, with a search for lower electronic states, in our DFT code, 2 runs (616 atoms): 59 to 102 s each on one H200.", "HSE06 single point of carriers that the clean core traps, in the dipole's cell, with a search for lower electronic states, in our DFT code (616 atoms): 102 s on one H200.", "dielectric-dependent r²SCAN hybrid single point of the defect in the dipole's cell, with a search for lower electronic states, in our DFT code (616 atoms): 157 s on one H100.", "dielectric-dependent r²SCAN hybrid single point of the host alone in the dipole's cell, with a search for lower electronic states, in our DFT code (616 atoms): 134 s on one H200.", "r²SCAN relaxation of the host alone in the perfect supercell, with a search for lower electronic states, in our DFT code (576 atoms): 41 s on one H100.", "r²SCAN relaxation of the defect in the perfect supercell, with a search for lower electronic states, in our DFT code, 6 runs (576 atoms): 46 to 147 s each on one H100.", "HSE06 single point of the defect in the perfect supercell, with a search for lower electronic states, in our DFT code (576 atoms): 109 s on one H100.", "HSE06 single point of the host alone in the perfect supercell, with a search for lower electronic states, in our DFT code (576 atoms): 87 s on one H200.", "dielectric-dependent r²SCAN hybrid single point of the defect in the perfect supercell, with a search for lower electronic states, in our DFT code (576 atoms): 125 s on one H100.", "dielectric-dependent r²SCAN hybrid single point of the host alone in the perfect supercell, with a search for lower electronic states, in our DFT code (576 atoms): 114 s on one H200."]}